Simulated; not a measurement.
{"formula": "CrSnSe3", "space_group": "P2_1/m", "property": "surface energy and work function", "of": {"face": "(0 0 1)", "termination": "Se, with Se at 0.21 Å and Sn at 1.27 Å beneath it as cut"}, "method": {"name": "r²SCAN+rVV10 on a slab", "program": "dft", "known_error": "In our r²SCAN tests on four faces of Fe and Ni, work functions were 0.25 to 1.0 eV too low, and Fe's mean surface energy matched measurement; other magnets' are untested."}, "notes": ["The slab was started in the crystal's magnetic order, and no other was tried at the face.", "The surface stress is rough: in our test on one face of a metal, it went from 0.8 to 1.9 N/m with the mesh and the thickness.", "Layers, chains or molecules can stay where the learned potential left them, with forces under the limit, so the outer atoms' moves are unsure.", "The moments are sizes, for each element's outermost atoms, however deep those lie. Each is within a sphere whose radius is about 0.4 of its atom's shortest bond, so a change in that bond at the face changes the value by that alone.", "The cut breaks no bond between nearest neighbours.", "The slab is bare and stoichiometric. A learned potential (PET-OMat) chose its cut and starting positions, from which r²SCAN+rVV10 relaxed it. A reconstruction may have been missed, and no other thickness was tried.", "The values leave out spin–orbit coupling.", "The remaining notes are on the crystal's structure and ground state.", "Without a U, r²SCAN+rVV10 can turn an insulating sulfide or selenide with moments into a metal, as r²SCAN did GaV₄S₈ in our tests, though most such metals had no gap in HSE06 either.", "r²SCAN+rVV10 can give a metal moments that are too large, or that the real one lacks, and can choose the wrong order."], "values": {"surface_energy_J_per_m2": 0.16, "cleavage_energy_meV_per_A2": 19.7, "work_function_eV": 5.44, "tensile_surface_stress_averaged_over_directions_N_per_m": 0.1, "outer_atoms_move_out_from_slab_middle_A": {"Se": 0.01}, "moment_within_spheres_of_topmost_atoms_μB": {"Cr": 2.98}, "their_moment_within_spheres_in_the_crystal_μB": {"Cr": 2.98}}, "structure": {"cell": {"a": 6.701, "b": 3.796, "c": 9.208, "beta": 89.25}, "sites": [["Cr", "2e", 0.0767, 0.25, 0.3313], ["Sn", "2e", 0.4257, 0.25, 0.7038], ["Se", "2e", 0.0627, 0.25, 0.8197], ["Se", "2e", 0.3756, 0.25, 0.1579], ["Se", "2e", 0.7732, 0.25, 0.5095]], "relaxed_in": "r²SCAN+rVV10", "starting_structure": "a calculated one from the Alexandria database", "slab": {"atoms": 20, "thickness_A": 18.4, "surface_cell": {"a": 3.8, "b": 6.7, "gamma": 90.0}}}, "ground_state": {"method": "r²SCAN+rVV10", "program": "dft", "energy_above_hull_meV_per_atom": 39, "magnetic_order": "antiferromagnetic"}, "run_times": {"this_property": ["The learned potential PET-OMat, first guess at the structure, which DFT may not use (10 atoms): 12 s on 4 vCPUs (Intel Xeon).", "The learned potential PET-OMat, screening and relaxations of candidate slabs (at most 96 atoms, 14 faces): 3.0 min on 16 vCPUs (AMD EPYC).", "r²SCAN+rVV10 relaxation in a fixed cell (20 atoms, 60 k-points, spin-polarised, cell with vacuum, 4 steps): 1.9 min on 16 vCPUs (Intel Xeon).", "r²SCAN+rVV10 single point, 2 runs (spin-polarised): 1.9 min (10 atoms, 1,080 k-points) and 2.2 min (20 atoms, 135 k-points, cell with vacuum) on 16 vCPUs (Intel Xeon).", "Together these used 2.4 vCPU-hours."]}}